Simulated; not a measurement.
{"formula": "Ba2CeMoO6", "space_group": "I4/m", "property": "orbital make-up of the electronic states", "method": {"name": "r²SCAN+U (U = 1 eV on Ce and 2.7 eV on Mo), with Löwdin's projections of the states", "program": "dft", "known_error": "We haven't tested it with a U on an f shell, and without a U another choice of orbitals often changes a share by 10 to 60% of itself, and typically moves a centre by 0.1 eV, or by 0.3 for an early metal's d and 0.7 for a metal's p."}, "notes": ["The DFT code projects the states on free atoms' orbitals, made orthogonal by Löwdin's method, and our own script averages over energy, so counts and shares are approximate.", "A shell's centre is the mean energy of the middle 80% of its filled states, over all its element's atoms, and its marks are the means around their 10% and 90% points. Its count includes its share of the bonds, so a formally empty shell has one too.", "What a shell has below the lowest energy that is counted, as in the 2s bands of N, O and F, is left out, so its count can be short.", "Energies are from the valence-band top, and states are counted down to −12 eV, or −17 for Ba 5p. A shell may have gaps between its marks, so its centre is a mean and needn't be a level. Weight in a distant band can pull a mark far out, and the centre too.", "The U lowers the filled states of the shell that it acts on and raises the empty ones, so these figures depend on its size.", "The shares of the highest filled and the lowest empty state are means over any states that are degenerate with them. Those within 0.3 eV can differ, since a flatter band nearby can outweigh that state.", "The rest of the states lies in shells that aren't named, such as most elements' outer s, or in no orbital, as between the atoms. Most metals' empty p shells aren't projected on, so their neighbours' counts and shares take in part of that weight.", "The empty d shell of Ba is projected on for the shares, and not for the counts.", "The d shells of Ba and Ce are wide enough to take in part of the neighbours' states, so their weight in the filled states can be too high.", "These states are calculated without spin–orbit coupling, which would split Ba 5p and Ce 4f.", "The remaining notes are on the crystal's structure and ground state.", "The gap in r²SCAN+U may be too narrow, but a U on Mo or W can also open a gap in a crystal that is really a metal.", "r²SCAN+U can choose the wrong magnetic order, or give one to a crystal that really has none."], "caution": "The crystal's structure or ground state is in some doubt; see the notes after the results.", "structure": {"cell": {"a": 5.975, "c": 8.633}, "sites": [["Ba", "4d", 0, 0.5, 0.25], ["Ce", "2a", 0, 0, 0], ["Mo", "2b", 0, 0, 0.5], ["O", "4e", 0, 0, 0.2561], ["O", "8h", 0.2298, 0.2988, 0]], "relaxed_in": "r²SCAN+U (U = 1 eV on Ce and 2.7 eV on Mo)", "starting_structure": "a calculated one, made by putting other elements into a structure from the Materials Project or the Crystallography Open Database and relaxing it with the learned potential PET-OMat"}, "values": {"filled_shells": {"Ba 5p": {"electrons_per_atom": 5.9, "centre_eV": -12.19, "lower_mark_eV": -12.4, "upper_mark_eV": -11.5}, "Ce 5d": {"electrons_per_atom": 1.5, "centre_eV": -3.84, "lower_mark_eV": -5.3, "upper_mark_eV": -2.1}, "Ce 4f": {"electrons_per_atom": 0.9, "centre_eV": -2.47, "lower_mark_eV": -3.9, "upper_mark_eV": -0.5}, "Mo 4d": {"electrons_per_atom": 3.7, "centre_eV": -3.62, "lower_mark_eV": -5.3, "upper_mark_eV": -0.1}, "O 2p": {"electrons_per_atom": 4.9, "centre_eV": -3.13, "lower_mark_eV": -4.9, "upper_mark_eV": -1.9}}, "shares_within_0.3_eV_of_the_valence_band_top_percent": {"Mo 4d": 49, "O 2p": 35, "Ce 4f": 6, "Ce 5d": 4, "Ba 5d": 4, "the rest": 3}, "shares_within_0.3_eV_of_the_conduction_band_bottom_percent": {"Ce 4f": 91, "Mo 4d": 5, "O 2p": 2, "Ba 5d": 1, "Ce 5d": 1}, "shares_of_the_highest_filled_state_percent": {"Mo 4d": 46, "O 2p": 40, "Ce 4f": 6, "Ce 5d": 4, "Ba 5d": 2, "the rest": 3}, "shares_of_the_lowest_empty_state_percent": {"Ce 4f": 73, "Mo 4d": 21, "O 2p": 3, "Ba 5d": 2, "the rest": 1}}, "ground_state": {"method": "r²SCAN+U", "program": "dft", "energy_above_hull_meV_per_atom": 8, "magnetic_order": "antiferromagnetic"}, "notes_on_the_results": {"notes": ["The highest energy at which Ba 5p holds most of the states is −11.98 eV, and the next band begins 6.10 eV above that.", "The remaining notes are on the crystal's structure and ground state.", "The crystal's relaxation began in space group P-1 with 10 atoms in the primitive cell, and ended within 0.03 Å of the higher symmetry of space group I4/m.", "The electrons with a U may settle in several states, and this is the lowest that a search found in this cell."]}, "run_times": {"this_property": ["r²SCAN+U single point with density of states, 2 runs (20 atoms, 75 k-points, 700-point k-mesh for the density of states, spin-polarised): 3.0 to 9.5 min each on 16 vCPUs (Intel Xeon).", "Of these, the runs added for the analysis of the shells (methods run: r²SCAN+U) used 2.5 vCPU-hours.", "Of these, the runs added for the analysis of the band edges (methods run: r²SCAN+U) used 48 vCPU-minutes.", "A calculation may also rest on runs that weren't added for it."]}}